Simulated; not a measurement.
{"formula": "NiN2Se2", "space_group": "C2/m", "property": "orbital make-up of the electronic states", "method": {"name": "r²SCAN+rVV10, with Löwdin's projections of the states", "program": "our DFT code", "known_error": "In our tests on 61 crystals, our DFT code and VASP agreed within 0.05 eV on a centre and 1 point on a share nine times in ten, but another choice of orbitals often changes a share by 10 to 60% of itself, and typically moves a centre by 0.1 eV, or by 0.3 for an early metal's d and 0.7 for a metal's p."}, "notes": ["Our DFT code projects the states on free atoms' orbitals, made orthogonal by Löwdin's method, and our own script averages over energy, so counts and shares are approximate.", "A shell's centre is the mean energy of the middle 80% of its filled states, over all its element's atoms, and its marks are the means around their 10% and 90% points. Its count includes its share of the bonds, so a formally empty shell has one too.", "What a shell has below the lowest energy that is counted, as in the 2s bands of N, O and F, is left out, so its count can be short.", "Energies are from the valence-band top, and states are counted down to −12 eV. A shell may have gaps between its marks, so its centre is a mean and needn't be a level. Weight in a distant band can pull a mark far out, and the centre too.", "The shares of the highest filled and the lowest empty state are means over any states that are degenerate with them. Those within 0.3 eV can differ, since a flatter band nearby can outweigh that state.", "The rest of the states lies in shells that aren't named, such as most elements' outer s, or in no orbital, as between the atoms. Most metals' empty p shells aren't projected on, so their neighbours' counts and shares take in part of that weight.", "These states are calculated without spin–orbit coupling, which would split Se 4p."], "caution": "The crystal's structure or ground state is in some doubt; see the notes after the results.", "values": {"filled_shells": {"Ni 3d": {"electrons_per_atom": 8.5, "centre_eV": -3.07, "lower_mark_eV": -4.6, "upper_mark_eV": -1.8}, "N 2p": {"electrons_per_atom": 3.0, "centre_eV": -7.1, "lower_mark_eV": -9.0, "upper_mark_eV": -5.8}, "Se 4p": {"electrons_per_atom": 4.3, "centre_eV": -3.43, "lower_mark_eV": -5.7, "upper_mark_eV": -0.9}}, "shares_within_0.3_eV_of_the_valence_band_top_percent": {"Se 4p": 93, "Ni 3d": 4, "the rest": 3}, "shares_within_0.3_eV_of_the_conduction_band_bottom_percent": {"Se 4p": 59, "Ni 3d": 36, "N 2p": 1, "the rest": 4}, "shares_of_the_highest_filled_state_percent": {"Se 4p": 97, "the rest": 3}, "shares_of_the_lowest_empty_state_percent": {"Se 4p": 56, "Ni 3d": 38, "N 2p": 2, "the rest": 4}}, "structure": {"cell": {"a": 6.052, "b": 3.483, "c": 9.513, "beta": 96.34}, "sites": [["Ni", "2a", 0, 0, 0], ["N", "4i", 0.0442, 0, 0.4528], ["Se", "4i", 0.3559, 0, 0.1322]], "relaxed_in": "r²SCAN+rVV10", "starting_structure": "a calculated one from the Alexandria database"}, "ground_state": {"method": "r²SCAN+rVV10", "program": "our DFT code", "energy_above_hull_meV_per_atom": 43, "magnetic_order": "none"}, "notes_on_the_results": {"notes": ["The remaining notes are on the crystal's structure and ground state.", "In r²SCAN+rVV10, a gap as narrow as this crystal's is often half the real one, or less."]}, "run_times": {"this_property": ["Our DFT code, r²SCAN+rVV10 single point with density of states (5 atoms, 300 k-points, 1,944-point k-mesh for the density of states): 12 s on 16 vCPUs (AMD EPYC)."]}}